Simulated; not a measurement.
{"film": "amorphous In–Ga–Zn oxide (In:Ga:Zn = 2:3:1)", "defect": "an oxygen vacancy", "method": "Plane-wave PAW DFT in VASP 6.6.1, with the potentials In_d, Ga_d_GW, Zn, O and H, at 450 eV, in a periodic amorphous cell of about 72 metal atoms, made self-consistent at the one k-point (¼, ¼, ¼). Each run begins with a rough one in PBEsol, which in a charged cell gives a BRMIX warning, as it starts from neutral atoms. Every run is a single point at a structure that r²SCAN relaxed in our DFT code, in a cell that a learned potential had quenched. A defect's structure is a minimum from a search about one site. It needn't be the lowest there, nor its charge the stable one. The cell has one defect for about 100 O, and a uniform background cancels any charge. Its O are matched to the perfect film's by the least movement, which also names any vacant site, and a distance from the defect is from the nearest of that site and its H. r²SCAN and LAK are meta-GGAs, and HSE06 is a screened hybrid. A quadrupole coupling, as NMR sees it, is C_Q = eQV_zz/h, where V_zz is the largest principal value in size of the electric field gradient at the nucleus, with the atoms at rest and no spin. η is that tensor's asymmetry, from 0 to 1, and near 1 the sign of C_Q means little. Q is 2.85783 for ²H, −25.58 for ¹⁷O, 772 for ¹¹⁵In, 107 for ⁷¹Ga and 122 for ⁶⁷Zn, in mb (Pyykkö, Mol. Phys. 116, 1328, 2018), the last good to 8%. The cores are frozen, so their polarisation is left out. The atoms described are any H, any hydroxyl's O, the nearest metal to any H on metal and, where electrons are trapped, the nearby metal or pair of metals whose spheres gain most s electrons in r²SCAN. Beside an H, those must also match the metals that hold the electrons in our DFT code. If that leaves no O or no metal, the most changed one is added, which is that within 4 Å whose 1s level the defect moves most, up or down. In, Ga and Zn count as bonded to O within 2.65, 2.35 and 2.5 Å, and to H within 2.45, 2.2 and 2.25, and H to O within 1.3.", "film's_making": "The film is modelled by 8 cubic, periodic and stoichiometric cells of 174 atoms, with no surface and no hydrogen of their own. A learned potential cooled each from a melt, at 10 K/ps from 1,900 to 700 K, at no pressure. r²SCAN relaxed the cells to zero pressure, though a cube keeps a shear stress of about 1 GPa, and aged them: it put a vacancy (neutral, and +2) or a proton at each O, or a hydride beside each metal atom, relaxed, undid that and relaxed again, and kept any form that was over 0.04 eV lower with no O–O or metal–metal bond. A wider search can still find lower ones. A sputtered or ALD film isn't made so, and its structure may differ.", "known_errors": "Against PySCF's r²SCAN with all electrons in 11 small molecules, the gradients at In, Ga and Zn were on average 10 to 12% too small with the usual potentials, and 2 to 4% with semicore ones, which free the next s and p shells. With either they were about 4% too small at O, and 3% too large at H. In four cells of amorphous InGaZnO₄, semicore potentials raised In's by 10%, Ga's by 9% and Zn's by 4%. No value here is corrected for that. In five defects' cells with the usual potentials, a cutoff of 600 eV or four k-points moved an element's in r²SCAN by under 1% on average. No larger cell was tried, and no second code has repeated a film.", "lab_check": "Against seven measured couplings of Zn, Ga and O in crystalline oxides and hydroxides, r²SCAN's median miss was 20%, which misses our bar of 15%, LAK's 20% and HSE06's 18%. r²SCAN's were 20 to 26% too small at three Ga, 43% at the one Zn, and up to 17% too large at three O. With semicore potentials, which we tried afterwards, its median miss was 18%. We found none at In or H, or in a film.", "series": "Quadrupole couplings: oxygen vacancies in amorphous In–Ga–Zn oxide (In:Ga:Zn = 2:3:1)", "cell": {"name": "cell 2, site 158", "atoms_with_no_defect": "In24 Ga36 Zn12 O102", "side_Å": 12.98, "film's_density_g/cm³": 5.81}, "charge": "+2", "metals_about_the_vacant_site_in_the_perfect_film": "InGa2", "atoms_within_4_Å_of_the_defect_or_described_below,_by_their_numbers_in_this_cell,_xyz_in_Å": "the vacant site: 0.00 0.00 0.00; O 78: -1.80 0.34 -1.07; In 1: -0.03 0.75 -2.04; Ga 25: 1.41 -1.65 -0.54; O 154: 1.14 1.89 -0.50; Ga 35: 0.45 1.81 1.28; O 140: 0.53 0.31 2.34; O 100: 0.83 -2.32 1.13; O 146: -0.11 -2.39 -1.44; O 160: 1.53 -0.72 -2.23; O 156: 2.78 -0.47 0.30; O 131: -1.19 2.48 1.54; In 8: 2.22 -0.87 2.42; Zn 64: 3.14 1.36 -0.35; In 23: -3.45 -1.08 -0.64; Ga 43: -2.89 1.86 -1.35; In 19: -0.79 -2.78 2.37; O 127: -0.64 -0.50 -3.73; O 171: 1.85 2.59 2.24; Ga 30: 0.26 -2.14 -3.25; O 126: -1.98 -1.32 3.15; O 72: 0.63 2.36 -3.12", "nuclei": [{"nucleus": "¹⁷O of atom 154", "is": "the most changed O within 4 Å", "neighbours_(and_how_many_O_each_metal_has)": "Ga at 1.91 Å (4 O), Zn at 2.08 Å (4 O), In at 2.25 Å (5 O), In at 2.31 Å (5 O)", "from_the_defect_Å": 2.26, "in_the_perfect_film": "Ga at 1.96 Å (5 O), Zn at 1.98 Å (4 O), In at 2.07 Å (5 O), In at 2.48 Å (6 O)", "moved_from_there_Å": 0.34, "in_the_perfect_film_in_r²SCAN": {"C_Q_MHz": 3.66, "η": 0.86}, "C_Q_MHz": {"r²SCAN": -2.95, "LAK": -2.85, "HSE06": -3.06}, "η": {"r²SCAN": 0.85, "LAK": 0.79, "HSE06": 0.89}}, {"nucleus": "⁷¹Ga of atom 25", "is": "the most changed metal within 4 Å", "neighbours": "O at 1.87, 1.89, 1.91, 1.93 and 2.00 Å; nearest metal Ga at 2.84 Å", "from_the_defect_Å": 2.24, "in_the_perfect_film": "O at 1.90, 1.92, 1.96, 2.00, 2.01 and 2.12 Å; nearest metal Ga at 2.94 Å", "moved_from_there_Å": 0.35, "in_the_perfect_film_in_r²SCAN": {"C_Q_MHz": 10.3, "η": 0.78}, "C_Q_MHz": {"r²SCAN": 17.7, "LAK": 17.9, "HSE06": 18.4}, "η": {"r²SCAN": 0.34, "LAK": 0.35, "HSE06": 0.35}}], "other_atoms_within_4_Å": {"columns": "the atom (and its neighbours), its distance from the defect in Å, C_Q in MHz in the perfect film in r²SCAN, the same here in r²SCAN, LAK and HSE06, and η here in r²SCAN", "rows": ["O 78 (In2Ga) 2.12 -4.16 5.70 5.32 5.98 0.74", "In 1 (5 O, was 6 O) 2.18 225 -188 -187 -200 0.66", "Ga 35 (4 O, was 5 O) 2.26 8.7 17.4 17.6 18.2 0.76", "O 140 (In2Ga, was In2Ga2) 2.42 -2.28 4.42 4.10 4.63 0.43", "O 100 (In2Ga2) 2.71 3.30 3.94 3.81 3.98 0.68", "O 146 (Ga3) 2.79 5.23 5.03 4.69 5.24 0.05", "O 160 (In2Ga2) 2.80 2.04 -2.74 -2.61 -2.84 0.72", "O 156 (InGaZn2) 2.84 -2.21 -1.81 -1.77 -1.82 0.68", "O 131 (Ga2Zn) 3.15 5.97 5.77 5.43 5.94 0.47", "In 8 (6 O) 3.40 -216 -246 -244 -259 0.70", "Zn 64 (4 O) 3.44 3.0 13.9 14.2 14.2 0.42", "In 23 (5 O) 3.67 198 164 162 173 0.56", "Ga 43 (4 O) 3.69 -23.1 -26.7 -26.8 -28.1 0.51", "In 19 (5 O) 3.74 156 121 119 128 0.76", "O 127 (InGa2, was InGa2Zn) 3.82 -2.41 3.05 2.93 3.15 0.47", "O 171 (Ga3) 3.90 4.77 5.41 5.11 5.61 0.36", "Ga 30 (5 O) 3.90 15.3 19.6 19.7 20.3 0.19", "O 126 (In3) 3.95 4.99 5.33 4.77 5.69 0.61", "O 72 (In2Ga) 3.96 4.22 4.62 4.17 4.89 0.41"]}, "run_times": ["r²SCAN ground state, with core levels and field gradients, in VASP, 2 runs (173 to 174 atoms): 697 to 832 s each on 16 vCPUs (AMD EPYC).", "LAK ground state, with core levels and field gradients, in VASP (173 atoms): 1,083 s on 16 vCPUs (AMD EPYC).", "HSE06 ground state, with core levels and field gradients, in VASP (173 atoms): 3,892 s on 16 vCPUs (Intel Xeon)."]}